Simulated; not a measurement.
{"material": "amorphous SiO₂/largely crystalline HfO₂ with an oxide layer of 50% Cs and 50% Nb", "family": "dipole layers between amorphous silica and largely crystalline hafnia", "design": {"dopant": "Cs", "codopant": "Nb", "share": 50}, "added_cations_1e14_per_cm2": {"Cs": 3.63, "Nb": 3.63}, "method": "Learned potentials made this structure. NEP89 quenched the two films, and PET-MAD relaxed them, and then, with every mass set to 25 u, melted the middle of the stack at 5000 K, held it at 3200 K for 4.5 ps, cooled it to 1400 K in 9 ps and then to 100 K, and relaxed it. r²SCAN at 500 eV (PAW, Γ point, dipole correction) then relaxed it for up to 12 steps, towards 0.12 eV/Å. Atoms tagged 0 stayed where the potentials put them, and those tagged 2 moved as one body. The undoped stacks' and crystalline oxides' values were calculated beforehand in the DFT code, with the same PAW files. A threshold shift is the vacuum step of a blank, which is the same stack with a layer of HfO₂, less this stack's.", "check_against_measurements": "This method missed its check: for six elements, differences between mean shifts were 0.32 V off, where 0.25 was allowed and predicting no change gives 0.44. That supports a large change's direction, and not its size. The other quantities are unchecked. No measured shift was compared for Cs. No measured shift was compared for Nb.", "limits": "There is no silicon channel, gate metal or fixed charge, and the layer was put at the interface by hand. The potentials have no explicit long-range electrostatics. PET-MAD's energies favour large dipoles more than r²SCAN's do, so it probably exaggerates differences between layers. The slab's free faces can set its gap. The melt's height is fixed by an assumed volume for each oxide, which the added thickness mostly repeats.", "note": "This is one small glass. Its step scatters from glass to glass by 0.6 to 1.2 V, depending on the layer, so only the mean of many is a prediction. A state's shares are as the DFT code divides it among the atoms, and another division would give other shares.", "zero_of_the_shifts": "The blank only adds HfO₂ to HfO₂, which should shift nothing, yet its vacuum step lies 0.26 ± 0.05 V from that of the stack with no layer, for an unknown cause. So the zero of these shifts is unsure by about that much, and those from the blank were mostly more negative than the measured ones.", "threshold_shift_of_all_cells_V": {"mean": -1.12, "standard_error": 0.103, "cells": 126, "mean_from_the_stack_with_no_layer": -0.86}, "r2SCAN": {"vacuum_step_hafnia_less_silica_eV": -0.908, "slab_gap_eV": 3.671, "highest_filled_state_shares": {"O": 0.93, "Si": 0.05, "Hf": 0.0, "Nb": 0.0, "Cs": 0.02}, "lowest_empty_state_shares": {"O": 0.3, "Si": 0.0, "Hf": 0.07, "Nb": 0.62, "Cs": 0.0}, "threshold_shift_V": -0.461, "largest_force_left_eV_per_angstrom": 0.11, "dopants": {"Cs": {"effective_coordination_number": 7.38, "oxygen_bond_angstrom": 3.276, "share_of_its_oxygens_on_Si": 0.52, "share_of_its_oxygens_on_Hf": 0.48}, "Nb": {"effective_coordination_number": 4.12, "oxygen_bond_angstrom": 1.891, "share_of_its_oxygens_on_Si": 0.05, "share_of_its_oxygens_on_Hf": 0.89}}, "Si_O_Si_bridges": 47, "oxygens_on_one_Si": 3, "O_O_bonds": 0}, "structure_from_the_learned_potentials": {"cell_angstrom": [10.5, 10.5, 30.0], "elements": "O O Si O O O O Si Si O O Si O O O Si O O Si Si Si O O Si O O O Si O O Si Si O O O O O Si Si O O O Si Si O O Si O O Si O O O O O O O O O Si O Si Si O O O O Si Si O O Si Hf O O O Hf Hf O O O Hf O Hf O Hf Hf O O Hf Hf O O O O Hf O O O O Hf Hf O Hf Hf O O O O O O O O O Hf Hf Hf Hf O O O O O Hf O O Hf O O O O Hf O O O Hf Hf O O O Hf O O O O O Nb Cs Nb O Cs O O O Nb O O O O Nb Cs O O Cs", "tags": "10001011101011000110110111110011001110110101000100010101111001010000100011221212111121222222212221121212211211221112122212211111111212221122122111111111111111111111", "positions_angstrom": [[9.693, 2.587, 10.583], [0.514, 7.755, 7.954], [7.578, 5.099, 5.992], [5.448, 2.96, 7.346], [10.199, 10.328, 10.835], [6.96, 9.418, 5.775], [9.24, 7.735, 11.667], [8.433, 3.365, 11.3], [2.594, 0.571, 9.367], [1.35, 4.02, 5.408], [1.686, 8.366, 11.197], [0.034, 3.964, 6.392], [1.255, 1.506, 9.46], [1.547, 10.316, 13.252], [3.249, 5.728, 5.638], [6.077, 6.374, 8.246], [7.47, 6.648, 5.418], [9.786, 6.155, 9.622], [10.234, 1.188, 9.934], [3.808, 7.034, 6.402], [5.853, 4.543, 10.409], [7.205, 3.686, 10.292], [5.039, 7.69, 5.573], [7.214, 0.838, 12.523], [0.738, 6.022, 11.844], [6.983, 0.998, 10.784], [5.371, 9.495, 10.215], [4.812, 6.301, 12.467], [6.71, 7.757, 7.679], [0.316, 5.029, 7.584], [6.712, 10.323, 9.685], [2.306, 9.656, 12.058], [4.504, 6.445, 7.776], [2.979, 3.756, 7.479], [7.974, 2.406, 12.508], [2.856, 0.231, 10.914], [8.914, 4.9, 11.799], [4.164, 3.02, 8.303], [9.729, 6.212, 11.235], [6.932, 1.224, 14.232], [4.05, 3.232, 5.155], [1.901, 6.227, 9.532], [5.555, 2.891, 5.74], [8.961, 9.326, 11.267], [9.461, 0.794, 8.586], [3.743, 1.508, 8.712], [9.966, 0.881, 7.056], [7.943, 9.267, 9.995], [0.534, 10.145, 6.744], [2.902, 4.169, 5.888], [2.411, 9.718, 8.483], [6.102, 6.034, 9.798], [6.595, 4.036, 5.228], [5.48, 4.886, 11.951], [0.008, 2.388, 6.78], [5.871, 10.314, 12.671], [5.737, 7.599, 12.086], [3.355, 6.305, 11.741], [3.736, 8.993, 12.512], [0.559, 6.25, 8.594], [9.084, 4.483, 5.826], [5.188, 9.142, 11.818], [1.488, 8.949, 7.398], [4.601, 3.808, 9.668], [8.576, 0.774, 6.246], [6.12, 1.372, 5.565], [6.996, 5.216, 7.527], [7.029, 0.372, 6.501], [1.978, 6.789, 11.079], [2.605, 8.134, 6.512], [6.599, 0.377, 8.125], [6.583, 7.89, 6.054], [9.528, 7.652, 17.536], [1.227, 4.942, 17.614], [6.521, 5.516, 24.837], [1.602, 0.268, 23.031], [1.605, 5.389, 19.604], [2.713, 9.015, 23.313], [8.016, 5.988, 17.173], [9.378, 3.766, 22.832], [5.787, 0.202, 18.987], [9.242, 3.922, 20.709], [5.442, 4.941, 17.377], [4.284, 3.754, 20.758], [4.078, 2.018, 24.801], [1.618, 9.051, 19.42], [0.126, 0.265, 24.418], [4.132, 0.269, 22.837], [9.327, 2.018, 24.792], [2.716, 2.018, 23.322], [7.962, 5.515, 23.309], [9.325, 5.521, 24.788], [6.522, 9.011, 24.837], [0.654, 0.655, 19.865], [1.269, 2.016, 24.845], [5.377, 0.262, 24.422], [4.129, 3.765, 22.838], [2.978, 9.104, 21.167], [0.435, 3.359, 19.687], [6.848, 3.764, 23.03], [4.397, 7.204, 20.545], [5.376, 7.263, 24.415], [4.506, 2.77, 15.507], [5.376, 3.764, 24.423], [7.964, 2.015, 23.315], [8.189, 5.562, 21.266], [2.98, 5.477, 21.2], [1.599, 3.766, 23.032], [7.727, 3.931, 19.224], [3.283, 6.54, 16.399], [9.376, 7.265, 22.826], [6.849, 0.264, 23.028], [8.334, 0.282, 19.171], [3.005, 3.732, 19.206], [7.06, 1.846, 19.155], [0.124, 3.766, 24.42], [7.02, 9.011, 19.202], [2.712, 5.518, 23.315], [1.268, 5.518, 24.839], [9.38, 0.27, 22.83], [3.033, 1.949, 21.145], [4.127, 7.263, 22.831], [6.521, 2.012, 24.841], [4.33, 0.194, 20.594], [8.44, 2.023, 21.077], [5.766, 7.35, 18.768], [9.499, 0.113, 20.774], [6.996, 2.142, 17.146], [0.193, 5.444, 21.047], [5.422, 5.374, 20.304], [2.992, 0.164, 19.063], [0.124, 7.265, 24.412], [8.16, 9.024, 21.124], [1.595, 7.266, 23.02], [4.079, 9.014, 24.787], [7.962, 9.015, 23.307], [4.449, 4.912, 15.565], [5.556, 2.208, 20.47], [6.846, 7.265, 23.02], [1.27, 9.013, 24.837], [9.544, 7.151, 20.784], [9.328, 9.016, 24.783], [4.077, 5.518, 24.793], [0.194, 8.885, 20.846], [6.515, 4.292, 14.992], [1.614, 1.877, 17.411], [1.835, 2.028, 19.123], [10.008, 0.429, 15.44], [6.764, 5.651, 18.457], [4.728, 6.175, 14.058], [7.815, 6.947, 14.334], [5.471, 8.925, 20.733], [2.429, 4.572, 14.968], [2.795, 7.257, 19.308], [1.618, 5.825, 16.103], [8.38, 10.113, 12.58], [0.497, 9.086, 17.758], [8.262, 7.254, 19.272], [0.073, 6.927, 15.854], [6.342, 2.539, 15.443], [3.549, 9.864, 15.823], [7.994, 8.869, 17.343], [0.265, 6.934, 19.085], [2.223, 2.978, 12.405]]}, "structure_after_r2SCAN": {"cell_angstrom": [10.5, 10.5, 30.0], "elements": "O O Si O O O O Si Si O O Si O O O Si O O Si Si Si O O Si O O O Si O O Si Si O O O O O Si Si O O O Si Si O O Si O O Si O O O O O O O O O Si O Si Si O O O O Si Si O O Si Hf O O O Hf Hf O O O Hf O Hf O Hf Hf O O Hf Hf O O O O Hf O O O O Hf Hf O Hf Hf O O O O O O O O O Hf Hf Hf Hf O O O O O Hf O O Hf O O O O Hf O O O Hf Hf O O O Hf O O O O O Nb Cs Nb O Cs O O O Nb O O O O Nb Cs O O Cs", "tags": "10001011101011000110110111110011001110110101000100010101111001010000100011221212111121222222212221121212211211221112122212211111111212221122122111111111111111111111", "positions_angstrom": [[9.72, 2.567, 10.574], [0.514, 7.755, 7.954], [7.578, 5.099, 5.992], [5.448, 2.96, 7.346], [10.251, 10.292, 10.789], [6.96, 9.418, 5.775], [9.284, 7.711, 11.659], [8.453, 3.345, 11.281], [2.605, 0.565, 9.364], [1.35, 4.02, 5.408], [1.733, 8.308, 11.155], [0.034, 3.964, 6.392], [1.272, 1.502, 9.451], [1.582, 10.22, 13.221], [3.249, 5.728, 5.638], [6.077, 6.374, 8.246], [7.47, 6.648, 5.418], [9.798, 6.146, 9.623], [10.256, 1.173, 9.924], [3.808, 7.034, 6.402], [5.886, 4.514, 10.384], [7.24, 3.661, 10.247], [5.039, 7.69, 5.573], [7.266, 0.782, 12.491], [0.771, 5.98, 11.824], [7.016, 0.96, 10.764], [5.409, 9.445, 10.176], [4.856, 6.239, 12.441], [6.71, 7.757, 7.679], [0.316, 5.029, 7.584], [6.744, 10.288, 9.668], [2.35, 9.587, 12.018], [4.504, 6.445, 7.776], [2.979, 3.756, 7.479], [7.995, 2.374, 12.474], [2.878, 0.197, 10.899], [8.934, 4.872, 11.783], [4.164, 3.02, 8.303], [9.756, 6.184, 11.237], [7.002, 1.129, 14.183], [4.05, 3.232, 5.155], [1.916, 6.192, 9.504], [5.555, 2.891, 5.74], [9.014, 9.293, 11.234], [9.461, 0.794, 8.586], [3.743, 1.508, 8.712], [9.966, 0.881, 7.056], [7.988, 9.24, 9.964], [0.534, 10.145, 6.744], [2.902, 4.169, 5.888], [2.411, 9.718, 8.483], [6.119, 6.014, 9.788], [6.595, 4.036, 5.228], [5.526, 4.83, 11.927], [0.008, 2.388, 6.78], [5.939, 10.231, 12.628], [5.778, 7.534, 12.033], [3.395, 6.244, 11.718], [3.786, 8.944, 12.461], [0.559, 6.25, 8.594], [9.084, 4.483, 5.826], [5.241, 9.074, 11.777], [1.488, 8.949, 7.398], [4.617, 3.8, 9.658], [8.576, 0.774, 6.246], [6.12, 1.372, 5.565], [6.996, 5.216, 7.527], [7.029, 0.372, 6.501], [2.017, 6.726, 11.056], [2.605, 8.134, 6.512], [6.599, 0.377, 8.125], [6.583, 7.89, 6.054], [9.684, 7.395, 17.396], [1.324, 4.665, 17.44], [6.697, 5.239, 24.678], [1.778, -0.009, 22.872], [1.759, 5.117, 19.435], [2.889, 8.738, 23.154], [8.189, 5.7, 17.049], [9.555, 3.489, 22.673], [5.962, -0.057, 18.864], [9.421, 3.647, 20.564], [5.595, 4.714, 17.294], [4.445, 3.495, 20.601], [4.254, 1.741, 24.642], [1.79, 8.792, 19.275], [0.302, -0.012, 24.259], [4.308, -0.008, 22.678], [9.503, 1.74, 24.633], [2.892, 1.741, 23.162], [8.139, 5.238, 23.15], [9.502, 5.244, 24.629], [6.698, 8.734, 24.678], [0.831, 0.394, 19.738], [1.446, 1.739, 24.686], [5.553, -0.015, 24.263], [4.305, 3.488, 22.678], [3.144, 8.833, 21.005], [0.602, 3.083, 19.535], [7.024, 3.486, 22.871], [4.552, 6.939, 20.393], [5.552, 6.986, 24.256], [4.608, 2.645, 15.472], [5.553, 3.487, 24.264], [8.14, 1.738, 23.155], [8.364, 5.289, 21.099], [3.143, 5.2, 21.034], [1.775, 3.489, 22.872], [7.91, 3.656, 19.092], [3.389, 6.322, 16.365], [9.552, 6.988, 22.666], [7.025, -0.013, 22.868], [8.513, 0.017, 19.0], [3.166, 3.462, 19.038], [7.239, 1.585, 19.041], [0.3, 3.489, 24.261], [7.168, 8.751, 19.075], [2.889, 5.24, 23.156], [1.444, 5.241, 24.68], [9.556, -0.008, 22.671], [3.196, 1.68, 20.976], [4.303, 6.986, 22.672], [6.697, 1.735, 24.682], [4.503, -0.066, 20.445], [8.604, 1.742, 20.919], [5.923, 7.092, 18.646], [9.665, -0.159, 20.616], [7.148, 1.948, 17.05], [0.37, 5.168, 20.894], [5.595, 5.107, 20.18], [3.169, -0.104, 18.908], [0.3, 6.988, 24.253], [8.324, 8.762, 20.968], [1.772, 6.989, 22.861], [4.255, 8.736, 24.628], [8.139, 8.737, 23.148], [4.571, 4.782, 15.488], [5.718, 1.947, 20.33], [7.023, 6.988, 22.861], [1.446, 8.735, 24.678], [9.711, 6.875, 20.628], [9.504, 8.739, 24.623], [4.253, 5.241, 24.633], [0.351, 8.613, 20.676], [6.596, 4.186, 14.88], [1.772, 1.594, 17.268], [2.008, 1.76, 18.982], [9.97, 0.328, 15.612], [6.954, 5.395, 18.354], [4.811, 6.131, 14.03], [7.762, 7.086, 14.37], [5.628, 8.663, 20.599], [2.579, 4.42, 14.823], [2.942, 6.985, 19.167], [1.732, 5.628, 15.978], [8.45, 10.086, 12.54], [0.642, 8.834, 17.63], [8.408, 7.0, 19.132], [0.184, 6.712, 15.702], [6.443, 2.443, 15.39], [3.507, 9.904, 15.704], [8.14, 8.594, 17.186], [0.409, 6.644, 18.928], [2.123, 2.764, 12.491]]}, "run_times": ["melt and quench of 2 cells with the learned potential PET-MAD, 64 runs (164 atoms): 2,175 to 7,073 s each on 4 vCPUs (AMD EPYC, Intel Xeon).", "r²SCAN relaxation, 127 runs (164 atoms): 113 to 1,420 s each on 16 vCPUs (AMD EPYC, Intel Xeon).", "HSE06 single point, 4 runs (164 atoms): 481 to 994 s each on 16 vCPUs (AMD EPYC, Intel Xeon)."]}